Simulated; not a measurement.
{"formula": "LaAlO3", "space_group": "R-3c", "property": "a dopant's or impurity's charge states, levels and formation energy", "of": {"defect": "As on Al's site"}, "series": ["Guests on Al's site in LaAlO3 (R-3c)", "As on Al's site in different crystals"], "results": {"r²SCAN": {"method": {"name": "r²SCAN supercell at one k-point, searched from several starting structures in PBEsol, corrected for its size, and set against HSE06's band edges, with the energies of the states that are stable or nearly so from a larger supercell of 200 atoms", "program": "VASP 6.6.1 for the supercells and the alignment of the band edges, and our DFT code for the host's permittivities, gap in HSE06 and competing phases, with our own scripts for the search, the relaxations and the size correction", "known_error": "As it's run here, against 16 measured levels of s and p elements on a site (12 in Si or Ge), this method was 0.09 eV off on average, or 7% of the gap (34% at worst), where guessing mid-gap is 31% off. That passed our mark. It gave no value for 2 more. The tests of the method as it's run here weren't blind: the calculation, and our rules for which values count, were refined after results on those cases had been seen, though nothing was fitted to them. Formation energies were checked only for 8 interstitial 3d metals in Si, and were 0.43 eV (16%) from measured ones on average, and mostly too low.", "formation_energies": "They are VASP's, all lowered by 0.12 eV, which is our DFT code's difference from it on single points at a charge of +2, each with its own elements. That is because VASP's PAW files here are lighter. At a charge of 0 the shifted energy still lies about 0.12 eV below our DFT code's."}, "values": {"host_band_gap_in_HSE06_eV": 5.32, "stable_charges": [2, 0], "further_charges_may_be_stable": true, "transition_levels": [{"charges": "+2/0", "above_valence_band_eV": 3.74, "below_conduction_band_eV": 1.58}], "formation_energy_with_fermi_level_at_valence_band_top_eV": {"+2": -4.06, "+1": 0.07, "0": 3.42}, "formation_energy_with_fermi_level_in_mid_gap_eV": 1.26, "growth_for_these_energies": {"favours_the_defect": "most", "chemical_potentials_from_elements_at_0_K_eV": {"As": 0.0, "Al": -4.77}, "in_equilibrium_with": ["solid LaAsO₃ from the Materials Project"]}, "capture_of_a_carrier": {"charge_before": 0, "captures": "hole", "zero_phonon_line_eV": 3.35, "relaxation_energy_eV": 1.27, "mean_phonon_energy_meV": 78, "huang_rhys_factor": 16.4, "classical_barrier_to_nonradiative_capture_eV": 0.85, "emission_peak_if_radiative_eV": 2.08, "emission_width_at_300_K_eV": 0.78}}, "bader_charges": {"method": "Bader's partition of r²SCAN's density in our DFT code, on VASP's structures and spins, in units of e. They are usually much smaller than formal charges.", "by_the_cell's_charge": {"+2": {"guest": 2.94, "atom_that_it_replaces": 2.6, "nearest_neighbours": [{"element": "O", "count": 6, "mean_charge": -1.41, "in_the_perfect_crystal": -1.58}]}, "0": {"guest": 1.77, "atom_that_it_replaces": 2.6, "nearest_neighbours": [{"element": "O", "count": 6, "mean_charge": -1.45, "in_the_perfect_crystal": -1.58}]}}}, "second_code": {"method": "Our DFT code repeated the stable states in r²SCAN as single points on VASP's structures and spins, with its own PAW files and its own energies of the elements. It then searched each for a lower electronic state, with the spin free and the atoms held. The structures, the band edges, any change in a larger supercell and any hydrogen-like estimate are taken from the first calculation, so those aren't checked.", "levels_above_valence_band": {"(+2/0)": {"VASP_eV": 3.74, "dft_eV": 3.8, "difference_as_percent_of_the_gap": 1.1}}, "formation_energy_from_the_elements_in_mid_gap": {"VASP_eV": 6.15, "dft_eV": 6.03, "difference_as_percent": -2.0}, "search_by_charge": {"+2": "It found no state more than 0.05 eV lower.", "0": "It found no state more than 0.05 eV lower."}}, "g0w0": {"method": "Our DFT code ran G₀W₀ from r²SCAN, without spin–orbit coupling, on the host's own cell, with a k-mesh of 3×3×3, and on the defect's closed shells, with the supercell's 80 sites and one k-point. A closed shell's quasiparticle gives the level with the atoms held, and our own code corrects that for the cell's size, taking its charge as a point. VASP's energy of the relaxation that follows is added where an electron leaves, and subtracted where one arrives. A level that takes several electrons at once is the mean of its steps. These levels weren't converged in the cell's size or checked against measurements, and a d or f level can depend strongly on the functional from which G₀W₀ starts.", "host's_gap_eV": 5.89, "levels": {"(+2/0)": {"r²SCAN's_level_as_percent_of_HSE06's_gap": 70, "no_value_in_G₀W₀": "Some of the charge went to a band."}}}}, "HSE06": {"method": {"name": "HSE06 supercell at one k-point, with the atoms relaxed from where r²SCAN left them after a search in PBEsol, and corrected for its size, with r²SCAN's changes of energy in a larger supercell of 200 atoms", "program": "Our DFT code, after the semilocal runs in VASP 6.6.1, with our own scripts for the search, the relaxations and the size correction", "known_error": "As it's run here, against 18 measured levels of s and p elements on a site (13 in Si or Ge), this method was 0.08 eV off on average, or 9% of the gap (36% at worst), and mostly too high, where guessing mid-gap is 32% off. That passed our mark. The tests of the method as it's run here weren't blind: the calculation, and our rules for which values count, were refined after results on those cases had been seen, though nothing was fitted to them."}, "values": {"host_band_gap_eV": 5.48, "stable_charges": [2, 0], "further_charges_may_be_stable": true, "transition_levels": [{"charges": "+2/0", "above_valence_band_eV": 3.8, "below_conduction_band_eV": 1.68}]}}, "DD-RSH-CAM": {"method": {"name": "DD-RSH-CAM supercell at one k-point, with the atoms relaxed from where r²SCAN left them after a search in PBEsol, and corrected for its size, with r²SCAN's changes of energy in a larger supercell of 200 atoms", "program": "Our DFT code, after the semilocal runs in VASP 6.6.1, with our own scripts for the search, the relaxations and the size correction", "known_error": "As it's run here, against 16 measured levels of s and p elements on a site (13 in Si or Ge), this method was 0.10 eV off on average, or 10% of the gap (42% at worst), and mostly too high, where guessing mid-gap is 31% off. That passed our mark. It gave no value for 2 more. The tests of the method as it's run here weren't blind: the calculation, and our rules for which values count, were refined after results on those cases had been seen, though nothing was fitted to them."}, "values": {"host_band_gap_eV": 6.42, "stable_charges": [2, 0], "further_charges_may_be_stable": true, "transition_levels": [{"charges": "+2/0", "above_valence_band_eV": 4.68, "below_conduction_band_eV": 1.73}]}}}, "agreement": "The functionals r²SCAN, HSE06 and DD-RSH-CAM agree that this defect can turn positive (a donor level), and that it is stable at a charge of +2 and 0. A level counts here however deep it is, and needn't dope the crystal. Further charges may be stable in each. The one level that can be compared is (+2/0): r²SCAN, HSE06 and DD-RSH-CAM put it 70%, 69% and 73% of the way up their gaps, and differ by 4% of the gap. These results aren't independent: the hybrids start from r²SCAN's structures and spins, or from each other's, and try no other charge, and r²SCAN takes HSE06's band edges.", "formation_energy_from_the_elements_in_mid_gap": {"about": "The guest comes from its element at 0 K, and any atom that it replaces returns to its own, so no compound limits their chemical potentials. The Fermi level is in the middle of HSE06's gap, and each method has its own lowest charge there. The elements have r²SCAN's structures and magnetic orders in each method, but for weak moments and moves worth under 0.05 eV, and any change that r²SCAN found in a larger supercell is added in each. Unless it's noted otherwise, the r²SCAN and rev-vdW-DF2 values are VASP's, shifted by our DFT code's difference from it on single points in r²SCAN. The HSE06 value comes from the same code and supercells as its levels, with no dispersion forces. The rev-vdW-DF2 value comes from single points in VASP on r²SCAN's structures and spins, at each charge within 0.5 eV of the lowest in r²SCAN. HSE06's and rev-vdW-DF2's formation energies haven't been checked against measurements.", "r²SCAN": {"program": "VASP, shifted towards our DFT code", "charge": 2, "energy_eV": 6.03}, "HSE06": {"program": "our DFT code", "charge": 2, "energy_eV": 5.95, "by_charge_with_fermi_level_at_valence_band_top_eV": {"+2": 0.47, "0": 8.07}}, "rev-vdW-DF2": {"program": "VASP, shifted towards our DFT code", "charge": 2, "energy_eV": 6.11}, "agreement": {"on_the_sign": "they agree", "spread_eV": 0.16, "spread_as_percent_of_the_mean_size": 3}}, "explaining_quantities": {"about": "These are for the first supercell, and the charges that came out stable, except those whose energy is only an estimate. Each functional relaxes from the last one's structure, and stops once it's predicted to gain under 8 meV more (16 in r²SCAN, after its first step), so distances may be a few hundredths of an Å off its own minimum, or still the last one's. One k-point can split bonds that should be equal, by as much as 6% for a soft centre in a narrow gap, and so a splitting of that size doesn't show a real distortion. A guest's move off its site may be false too. Orbitals are Kohn–Sham ones at the supercell's one k-point, which misses the band edges, and count from that functional's own valence-band top with no correction for the cell's charge, so they aren't transition levels. The nearest atoms needn't all be bonded.", "host_band_edges_on_r²SCAN's_structure_with_the_mean_potentials_aligned": {"r²SCAN": {"valence_band_top_eV": 0.0, "conduction_band_bottom_eV": 4.39}, "HSE06": {"valence_band_top_eV": -0.78, "conduction_band_bottom_eV": 4.54}}, "host_static_permittivity_in_r²SCAN_principal_values": [26.1, 26.1, 29.2], "r²SCAN": {"moments_and_shares": "within VASP's atomic spheres", "nearest_atoms_of_the_replaced_atom_Å": {"O": [1.9, 1.9, 1.9, 1.9, 1.9, 1.9]}, "by_charge": {"+2": {"nearest_atoms_Å": {"O": [1.83, 1.83, 1.83, 1.83, 1.83, 1.83]}, "guest_off_its_site_Å": 0.0, "largest_move_of_a_host_atom_Å": 0.08, "the_cell's_moment_μB": 0, "highest_filled_orbital": {"eV": -0.12, "percent_on_the_guest": 0}, "lowest_empty_orbital": {"eV": 4.58, "percent_on_the_guest": 33}}, "0": {"nearest_atoms_Å": {"O": [2.05, 2.05, 2.05, 2.05, 2.05, 2.06]}, "guest_off_its_site_Å": 0.0, "largest_move_of_a_host_atom_Å": 0.2, "the_cell's_moment_μB": 0, "highest_filled_orbital": {"eV": 2.09, "percent_on_the_guest": 30}, "lowest_empty_orbital": {"eV": 4.82, "percent_on_the_guest": 0}}}}, "HSE06": {"moments_and_shares": "Hirshfeld's and Voronoi's, in our DFT code", "nearest_atoms_of_the_replaced_atom_Å": {"O": [1.9, 1.9, 1.91, 1.91, 1.91, 1.91]}, "by_charge": {"+2": {"nearest_atoms_Å": {"O": [1.82, 1.82, 1.82, 1.82, 1.83, 1.83]}, "guest_off_its_site_Å": 0.0, "largest_move_of_a_host_atom_Å": 0.09, "the_cell's_moment_μB": 0, "highest_filled_orbital": {"eV": -0.12, "percent_on_the_guest": 0}, "lowest_empty_orbital": {"eV": 5.88, "percent_on_the_guest": 0}}, "0": {"nearest_atoms_Å": {"O": [2.04, 2.04, 2.05, 2.05, 2.05, 2.05]}, "guest_off_its_site_Å": 0.0, "largest_move_of_a_host_atom_Å": 0.19, "the_cell's_moment_μB": 0, "highest_filled_orbital": {"eV": 2.4, "percent_on_the_guest": 27}, "lowest_empty_orbital": {"eV": 6.02, "percent_on_the_guest": 0}}}}, "DD-RSH-CAM": {"moments_and_shares": "Hirshfeld's and Voronoi's, in our DFT code", "nearest_atoms_of_the_replaced_atom_Å": {"O": [1.9, 1.9, 1.9, 1.9, 1.91, 1.91]}, "by_charge": {"+2": {"nearest_atoms_Å": {"O": [1.81, 1.81, 1.81, 1.81, 1.82, 1.82]}, "guest_off_its_site_Å": 0.0, "largest_move_of_a_host_atom_Å": 0.1, "the_cell's_moment_μB": 0, "highest_filled_orbital": {"eV": -0.13, "percent_on_the_guest": 0}, "lowest_empty_orbital": {"eV": 6.9, "percent_on_the_guest": 0}}, "0": {"nearest_atoms_Å": {"O": [2.04, 2.04, 2.05, 2.05, 2.05, 2.05]}, "guest_off_its_site_Å": 0.0, "largest_move_of_a_host_atom_Å": 0.19, "the_cell's_moment_μB": 0, "highest_filled_orbital": {"eV": 2.68, "percent_on_the_guest": 28}, "lowest_empty_orbital": {"eV": 7.04, "percent_on_the_guest": 0}}}}}, "structure": {"host": {"relaxed_in": "r²SCAN", "relaxed_by": "our DFT code", "cell": {"a": 5.369, "c": 13.111}, "sites": [["La", "6a", 0, 0, 0.25], ["Al", "6b", 0, 0, 0], ["O", "18e", 0.47, 0, 0.25]], "starting_structure": "a measured one from the Crystallography Open Database"}, "defect_in_r²SCAN": {"supercell_vectors_Å": [[-5.369, 3.1, 8.74], [-5.369, -3.1, -8.74], [0.0, -6.199, 8.74]], "the_16_nearest_atoms_from_the_guest_by_charge_Å": {"+2": [["O", 1.37, 0.58, -1.06], ["O", -1.37, -0.59, 1.06], ["O", -1.2, 0.89, -1.05], ["O", 1.2, -0.89, 1.05], ["O", 0.18, 1.49, 1.05], ["O", -0.18, -1.49, -1.04], ["La", 0.0, 0.0, -3.34], ["La", 0.0, 0.0, 3.34], ["La", 0.01, 3.17, -1.11], ["La", -2.74, 1.59, 1.11], ["La", 2.75, 1.57, 1.12], ["La", -2.75, -1.57, -1.11], ["La", 2.75, -1.59, -1.11], ["La", -0.01, -3.18, 1.12], ["Al", 0.0, 3.13, 2.21], ["Al", 0.0, -3.13, -2.2]], "0": [["O", 1.3, -1.08, 1.16], ["O", -1.58, -0.56, 1.18], ["O", -0.3, -1.67, -1.16], ["O", 1.58, 0.56, -1.19], ["O", -1.3, 1.08, -1.16], ["O", 0.3, 1.67, 1.16], ["La", 0.0, 0.0, -3.29], ["La", 0.0, 0.0, 3.29], ["La", -2.73, -1.56, -1.09], ["La", 0.01, 3.15, -1.1], ["La", 2.73, 1.57, 1.1], ["La", 2.73, -1.58, -1.09], ["La", -2.73, 1.58, 1.09], ["La", -0.01, -3.15, 1.1], ["Al", -0.01, -3.14, -2.21], ["Al", -2.72, -1.56, 2.21]]}}}, "notes": {"on all the methods": ["Charges from +2 to 0 were calculated, in a supercell of 80 atoms whose images lie 10.7 Å apart. There, at one mean-value k-point, away from Γ, VASP relaxed 22 defect structures with PBEsol, and then, with r²SCAN, the best at each charge that the defect held. A relaxation stops, often at its first step in the second functional, once it is predicted to gain under 4 meV more in the first or 8 meV in the second (16 after its first step), and that gain is counted. One that runs out of steps may have up to 50 meV left. The size correction (after Kumagai and Oba) uses a static permittivity of 26 to 29 by axis. Of the structures in PBEsol, 12 began from random distortions, at charges of +2, +1 and 0. Where PBEsol left other forms near the best there, the lowest few were relaxed in r²SCAN too. That stage found no clearly lower state that is counted. Since the first supercell's size can decide between close structures, one more of them, at a charge of 0, was relaxed in r²SCAN in a larger one too. No clearly lower state came of that.", "Much of the conduction-band bottom lies on La, whose 4f levels r²SCAN misplaces, so the defect's levels are less sure than usual. No run was made at a negative charge, since the search stops where PBEsol shows no level of the defect's own for more electrons, so such a state isn't ruled out.", "Only the nearest neighbours are listed, so longer bonds may be left out.", "Every value leaves out spin–orbit coupling, which in r²SCAN hardly changes the host's gap.", "The host was relaxed with its symmetry kept. On a coarser k-mesh that both codes took, VASP's gap with the supercell's PAW files differs from our DFT code's in HSE06 by +0.005 eV (+0.1%), and in DD-RSH-CAM by +0.012 eV (+0.2%).", "DD-RSH-CAM's share of exact exchange comes from the electronic permittivity in r²SCAN, and wasn't made self-consistent. Fitted to the screening in the random-phase approximation on r²SCAN's bands, its inverse range is 1.53 Å⁻¹.", "The search can still miss a lower structure. In 91 settled defects of a random sample, twelve further random starting structures at each charge that they held lowered the least energy at some Fermi level by over 0.1 eV in 11, in r²SCAN's first supercell. The median of those falls was 0.4 eV (17% of the gap), and the largest 1.9 eV. Counting unstable charges too, 27 of 424 states fell by over 0.1 eV. This record's values include no such further random structures.", "To scale any error here, 0.1 eV is 1.9% of this crystal's gap in HSE06. The tests and other runs of ours that the methods' notes cite mostly used earlier builds of the programs."], "on r²SCAN": ["Aligned by the mean electrostatic potential, HSE06's valence-band top lies 0.78 eV below r²SCAN's, and its conduction-band bottom 0.14 eV above r²SCAN's, whose gap is 4.39 eV with the supercell's settings. Unless it is said below, a deep level stays put while those edges move, so its depth changes by that edge's shift.", "With r²SCAN, VASP also relaxed the states that are stable or nearly so in a larger supercell, of 200 atoms whose images lie 14.2 Å apart, and corrected them likewise. That changed their energies by 0.00 eV at +2, 0.00 eV at +1 and −0.04 eV at 0. The results include those changes, while the structures and the relaxation that follows a capture are the first cell's. Any other charge takes the change of the nearest one that was repeated. Counting from the valence-band top, the first cell alone gave (+2/0) at 3.76 eV.", "The level (+2/0) takes more than one electron at once (negative U), and there the charge +1 lies 0.39 eV higher.", "At a charge of +2, it has 6 O at 1.83 Å, where Al had 6 O at 1.90 Å. At a charge of 0, it has 6 O at 2.05 Å, where Al had 6 O at 1.90 Å.", "At a charge of 0 the defect can capture a hole from the valence-band top, which frees 3.35 eV. The atoms then move, by 1.6 amu^½ Å in mass-weighted distance, and give 1.27 eV to phonons, so the emission peaks at 2.08 eV. Of that relaxation, 0.39 eV is the correction for the cell's size, mostly for the ions' polarisation beyond it. The motion and its forces are only those within the cell. By the forces that set off that motion, the phonons' mean energy is 78 meV, and so the Huang–Rhys factor is 16. That makes the band 0.74 eV wide at half its height in the cold, and 0.78 eV at 300 K. The two states' parabolas cross 0.85 eV up, which is the classical barrier to capture without light. Any error in HSE06's gap passes into these energies. This capture is at the level (+1/0), 3.35 eV above the valence-band top and 1.97 eV below the conduction-band bottom. That isn't among the levels above, since the state at a charge of +1 misses being stable by 0.39 eV where it comes nearest. In that state, with one unpaired electron and 32% of the atoms' spin on one As, it has 6 O at 1.95 Å, where Al had 6 O at 1.90 Å. Stiff modes rule the phonons' mean energy, so the Huang–Rhys factor is a lower bound. The hole is taken from its band's edge, though by this method it first traps itself in this crystal, by 0.36 eV, which would lower the zero-phonon line by as much. In our tests of an earlier version of this method in GaN, emission peaks were 0.15 to 0.9 eV too low, or 4 to 26% of its gap.", "O₂ is taken as no richer than at 1000 K and 1 bar, and all else is at 0 K. With the Fermi level less than 2.03 eV above the valence-band top its energy is below zero, so it would form until it had pushed the Fermi level back.", "HSE06 often makes so wide a gap too narrow, by a few tenths of an eV or, in the widest, by over 2 eV, so levels may lie further from one edge or both than is given, and one just inside the true gap may be missed. The edges' error also passes into the formation energies of charged states, and of those with a shallow or localised carrier.", "The chemical potentials rest on energies at 0 K in r²SCAN, by our DFT code, of the elements, the host and any competing phases, each relaxed within its symmetry and searched for lower magnetic states in small cells. Those phases were picked from lists of known and predicted crystals by earlier calculations and learned potentials' estimates, so one may have been missed. Unmeasured cells that seem to be only the host with a little of the guest weren't counted.", "The formation energy depends only on the difference between the two chemical potentials, and other pairs may give the same."], "on HSE06": ["Our DFT code then relaxed the perfect cell and three of the defect's structures in HSE06, on the same lattice. The perfect cell's atoms moved by up to 0.03 Å, which gained 0.03 eV, and the defect's structures were given the same moves beforehand. The valence-band top and the gap of 5.48 eV are HSE06's by our DFT code for the crystal's own cell, whose atoms were relaxed likewise, but on a k-mesh and with its symmetry kept. That widened the gap by 0.16 eV.", "At each structure's end our DFT code searched for a lower electronic state, with the net spin free. The atoms were held in that search, so it can miss a state that is lower only once they have moved. For the states that count it found none more than 0.03 eV lower.", "With r²SCAN, VASP also relaxed the states that are stable or nearly so in a larger supercell, of 200 atoms whose images lie 14.2 Å apart, and corrected them likewise. That changed their energies by 0.00 eV at +2, 0.00 eV at +1 and −0.04 eV at 0. HSE06 wasn't run in that cell, and its energies at those charges are given the same changes. Any other charge takes the change of the nearest one that was repeated.", "As the Fermi level rises through the gap, the defect's charge goes from +2 to 0. (+2/0) lies 3.80 eV above the valence-band top and 1.68 eV below the conduction-band bottom. It takes more than one electron at once (negative U), and there the charge +1 lies 0.49 eV higher. No negative state was found to be stable in the gap.", "Counting from the valence-band top, the study from r²SCAN's energies, in HSE06's gap of 5.32 eV on r²SCAN's structure, has (+2/0) at 3.74 eV.", "At a charge of +2, it has 6 O at 1.82 Å, where Al had 6 O at 1.91 Å. At a charge of 0, it has 6 O at 2.05 Å, where Al had 6 O at 1.91 Å.", "The defect's own relaxation in HSE06 gained 0.02 eV at +2, 0.01 eV at +1 and 0.01 eV at 0.", "The following capture's numbers are only for information, and aren't settled, since one of its two states isn't counted as stable. At a charge of 0 the defect can capture a hole from the valence-band top, which frees 3.30 eV. The atoms then move, by 1.6 amu^½ Å in mass-weighted distance, and give 1.33 eV to phonons, so the emission peaks at 1.98 eV. Of that relaxation, 0.40 eV is the correction for the cell's size, mostly for the ions' polarisation beyond it. The motion and its forces are only those within the cell. By the forces that set off that motion, the phonons' mean energy is 79 meV, and so the Huang–Rhys factor is 17. That makes the band 0.76 eV wide at half its height in the cold, and 0.80 eV at 300 K. The two states' parabolas cross 0.74 eV up, which is the classical barrier to capture without light. Any error in HSE06's gap passes into these energies. This capture is at the level (+1/0), 3.30 eV above the valence-band top and 2.17 eV below the conduction-band bottom. That isn't among the levels above, since the state at a charge of +1 misses being stable by 0.49 eV where it comes nearest. In that state, with one unpaired electron, it has 6 O at 1.94 Å, where Al had 6 O at 1.91 Å.", "HSE06 often makes so wide a gap too narrow, by a few tenths of an eV or, in the widest, by over 2 eV, so levels may lie further from one edge or both than is given, and one just inside the true gap may be missed."], "on DD-RSH-CAM": ["Our DFT code then relaxed the perfect cell and three of the defect's structures in DD-RSH-CAM, on the same lattice. The perfect cell's atoms moved by up to 0.02 Å, which gained 0.02 eV, and the defect's structures were given the same moves beforehand. The valence-band top and the gap of 6.42 eV are DD-RSH-CAM's by our DFT code for the crystal's own cell, whose atoms were relaxed likewise, but on a k-mesh and with its symmetry kept. That widened the gap by 0.10 eV. DD-RSH-CAM's share of exact exchange falls from 100% at short range to 23% at long range, which is the inverse of the crystal's electronic permittivity, and is half way between at 0.3 Å.", "At each structure's end our DFT code searched for a lower electronic state, with the net spin free. The atoms were held in that search, so it can miss a state that is lower only once they have moved. For the states that count it found none more than 0.03 eV lower.", "With r²SCAN, VASP also relaxed the states that are stable or nearly so in a larger supercell, of 200 atoms whose images lie 14.2 Å apart, and corrected them likewise. That changed their energies by 0.00 eV at +2, 0.00 eV at +1 and −0.04 eV at 0. DD-RSH-CAM wasn't run in that cell, and its energies at those charges are given the same changes. Any other charge takes the change of the nearest one that was repeated.", "As the Fermi level rises through the gap, the defect's charge goes from +2 to 0. (+2/0) lies 4.68 eV above the valence-band top and 1.73 eV below the conduction-band bottom. It takes more than one electron at once (negative U), and there the charge +1 lies 0.58 eV higher. No negative state was found to be stable in the gap.", "Counting from the valence-band top, the study from r²SCAN's energies, in HSE06's gap of 5.3 eV, has (+2/0) at 3.74 eV. That puts (+2/0) 1.58 eV below HSE06's conduction-band bottom.", "At a charge of +2, it has 6 O at 1.81 Å, where Al had 6 O at 1.90 Å. At a charge of 0, it has 6 O at 2.05 Å, where Al had 6 O at 1.90 Å.", "The defect's own relaxation in DD-RSH-CAM gained 0.04 eV at +2, 0.02 eV at +1 and 0.01 eV at 0.", "In our tests on oxides of Zn, Cd or main-group metals, DD-RSH-CAM's gap was usually wider than the measured one, in nine of them by 0.7 eV on average. So this gap may be too wide, and levels may lie nearer one edge or both than is given."]}, "run_times": ["HSE06 single point, with a search for lower states, in our DFT code, 2 runs (80 atoms): 240 to 645 s each on 8 vCPUs (AMD EPYC, Intel Xeon).", "HSE06 relaxation, with a search for lower states, in our DFT code, 4 runs (80 atoms): 300 to 1,269 s each on 8 vCPUs (AMD EPYC, Intel Xeon).", "HSE06 band edges of the host in our DFT code (10 atoms): 9 s on 16 vCPUs (AMD EPYC).", "HSE06 relaxation of the host's own cell in our DFT code (10 atoms): 35 s on 8 vCPUs (Intel Xeon).", "HSE06 band edges of the host in our DFT code (10 atoms): 36 s on 8 vCPUs (Intel Xeon).", "DD-RSH-CAM single point, with a search for lower states, in our DFT code (80 atoms): 349 s on 8 vCPUs (AMD EPYC).", "DD-RSH-CAM relaxation, with a search for lower states, in our DFT code, 4 runs (80 atoms): 354 to 3,755 s each on 8 vCPUs (AMD EPYC, Intel Xeon).", "DD-RSH-CAM band edges of the host in our DFT code (10 atoms): 19 s on 16 vCPUs (AMD EPYC).", "DD-RSH-CAM relaxation of the host's own cell in our DFT code (10 atoms): 54 s on 8 vCPUs (Intel Xeon).", "DD-RSH-CAM band edges of the host in our DFT code (10 atoms): 38 s on 8 vCPUs (AMD EPYC).", "HSE06 single point of a reference in our DFT code, 2 runs (1 to 2 atoms): 11 to 57 s each on 8 vCPUs (AMD EPYC).", "r²SCAN single point, with a search for lower states, in our DFT code, 3 runs (80 atoms): 42 to 115 s each on 8 vCPUs (AMD EPYC, Intel Xeon).", "r²SCAN single point of a reference in our DFT code, 2 runs (1 to 2 atoms): 3 to 6 s each on 8 vCPUs (AMD EPYC).", "G₀W₀ of the host in our DFT code (10 atoms): 23 s on 16 vCPUs (Intel Xeon).", "G₀W₀ of a doped supercell in our DFT code, 2 runs (80 atoms): 320 to 605 s each on 16 vCPUs (AMD EPYC, Intel Xeon)."]}